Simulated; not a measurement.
{"formula": "KLiCd3O4", "space_group": "Cm", "property": "refractive index and optical absorption", "method": {"name": "r²SCAN by independent particles, moved to HSE06's gap, without excitons, local fields, phonons or spin–orbit coupling", "program": "dft", "known_error": "In our tests on 54 crystals with direct gaps over 1.2 eV, it missed the refractive index measured below the gap by 3% on average, while Abbe numbers were about a quarter too high, and absorption near the edge was often only half the measured."}, "notes": ["The onsets share the error of HSE06's gap. In our tests on 31 oxides and halides of Zn, Cd, Ga, In, Ge, Sn or Sb, HSE06's gap was nearly always narrower than the measured one, by 0.55 eV on average.", "The remaining notes are on the crystal's structure and ground state.", "The gap of an oxide of Zn, Cd, In or tetravalent Sn in r²SCAN is often half the real one."], "caution": "Some of these results are doubtful; see the notes after them.", "structure": {"cell": {"a": 11.818, "b": 3.609, "c": 8.622, "beta": 132.61}, "sites": [["K", "2a", 0, 0, 0], ["Li", "2a", 0.435, 0, 0.6578], ["Cd", "2a", 0.1827, 0, 0.8296], ["Cd", "2a", 0.6909, 0, 0.4817], ["Cd", "2a", 0.8729, 0, 0.2635], ["O", "2a", 0.2741, 0, 0.6807], ["O", "2a", 0.4511, 0, 0.199], ["O", "2a", 0.6442, 0, 0.937], ["O", "2a", 0.9067, 0, 0.5402]], "relaxed_in": "r²SCAN", "starting_structure": "a calculated one, made by putting other elements into a structure from the Materials Project or the Crystallography Open Database and relaxing it with the learned potential PET-OMat"}, "values": {"refractive_index_at_long_wavelengths": 2.01, "electronic_permittivity": 4.04, "refractive_index_at_589_nm": 2.3, "refractive_index_at_589_nm_by_polarisation": {"at 55° from a": 2.24, "along b": 2.33, "at 12° from c": 2.34}, "birefringence_at_long_wavelengths": 0.067, "birefringence_at_589_nm": 0.106, "abbe_number": null, "onset_of_direct_absorption_at_1_per_μm_eV": 2.07, "onset_above_band_gap_eV": 0.03, "onset_of_direct_absorption_at_10_per_μm_eV": 2.76, "direct_absorption_at_589_nm_per_μm": 1.9, "efficiency_of_an_ideal_solar_cell_0.5_μm_thick_by_direct_absorption_percent": 20.8}, "ground_state": {"method": "r²SCAN", "program": "dft", "energy_above_hull_meV_per_atom": 1, "magnetic_order": "none"}, "notes_on_the_results": {"notes": ["Every transition is moved up by 0.90 eV, which makes the least direct gap 2.04 eV, as in HSE06. That is also its band gap.", "The transition across r²SCAN's least direct gap, at Γ, is allowed: its Kane energy 2|p|²/m is 1.07 eV, as a mean over polarisations.", "Some polarisation reaches 1 per μm at 2.05 eV, and at 2.36 eV all of them do, a spread of 0.31 eV. The first polarisation lies along b and the last at 56° from a, 90° apart.", "Up to 9 eV, the mean ε₂, smoothed by 0.1 eV, has peaks of 1.9 at 4.0 eV and 2.2 at 6.4 eV.", "Light of 589 nm lies above the direct gap, so the index there is the real part of a complex one, which we haven't tested and which can change fast with the wavelength. The mean index rises by 0.0793 from 656 to 486 nm, for an Abbe number of 16.4, which doesn't count, since the crystal absorbs at or near those wavelengths.", "Sunlight (AM1.5G) offers 13.6 mA/cm² above the band gap of 2.04 eV, of which a film 500 nm thick on a mirror, with no reflection at its front, absorbs 13.0. With only the radiative loss of a perfect absorber with that gap, a film's efficiency would be 20.8%."]}, "run_times": {"this_property": ["HSE06 single point with band energies (9 atoms, 135 k-points, bands at 5 k-points): 23 s on 16 vCPUs (AMD EPYC).", "r²SCAN single point with independent-particle optics (9 atoms, 144 k-points, 77 bands, k·p interpolation between the k-points): 44 s on 4 vCPUs (Intel Xeon).", "r²SCAN single point with independent-particle optics (9 atoms, 144 k-points, 1 k-point for the optics, 13 empty bands): 23 s on 4 vCPUs (Intel Xeon).", "Together these used 11 vCPU-minutes."]}}